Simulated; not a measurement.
{"formula": "Y3IrCu2Al3", "space_group": "P-62m", "property": "plasma frequency and Fermi velocity", "method": {"name": "r²SCAN", "program": "The DFT code and BoltzTraP2 26.3.1", "known_error": "In our tests on 28 metals, its plasma frequencies missed the measured ones by 13% in the median and were mostly too high, most of all in the magnets Fe and FeSn, at 1.7 and 2.6 times the measured."}, "notes": ["BoltzTraP2 interpolated the bands from 252 irreducible k-points. The sums over the Fermi surface are at 300 K, without spin–orbit coupling. The plasma frequency is Drude's, unscreened. All electrons are taken to have one mean free path λ, which isn't calculated. Correlations that make electrons heavier are left out."], "structure": {"cell": {"a": 6.968, "c": 4.129}, "sites": [["Y", "3f", 0.4176, 0, 0], ["Ir", "1a", 0, 0, 0], ["Cu", "2d", "1/3", "2/3", 0.5], ["Al", "3g", 0.7695, 0, 0.5]], "relaxed_in": "r²SCAN", "starting_structure": "a calculated one from the Open Quantum Materials Database"}, "values": {"plasma_frequency_eV": 3.86, "rms_fermi_velocity_1e5_m_per_s": 3.48, "resistivity_times_mean_free_path_1e-16_ohm_m2": 12.9, "lowest_plasma_frequency_eV": 3.53, "highest_plasma_frequency_eV": 4.44, "resistivity_times_mean_free_path_along_best_axis_1e-16_ohm_m2": 10.2, "resistivity_times_mean_free_path_along_worst_axis_1e-16_ohm_m2": 14.8}, "ground_state": {"method": "r²SCAN", "program": "dft", "energy_above_hull_meV_per_atom": 38, "magnetic_order": "none"}, "notes_on_the_results": {"notes": ["The plasma frequency is 3.53 eV in the ab plane and 4.44 along c, with a root mean square of 3.86. On their own k-mesh, these sums have 0.91 states per eV and atom at the Fermi level.", "The resistivity times λ is 14.8 × 10⁻¹⁶ Ω m² in the ab plane and 10.2 along c, with a harmonic mean of 12.9."]}, "run_times": {"this_property": ["r²SCAN single point with band energies (9 atoms, 360 k-points, bands at 48 k-points): 22 s on 4 vCPUs (AMD EPYC).", "r²SCAN single point with band energies, 4 runs (9 atoms, 360 k-points): from 12 s (bands at 126 k-points) to 23 s (bands at 320 k-points) on 16 vCPUs (AMD EPYC), summing to 67 s.", "BoltzTraP2, band interpolation and Boltzmann transport, 3 runs (9 atoms, 6 bands): from 5 s (48 irreducible k-points) to 6 s (252 irreducible k-points) on 4 vCPUs (AMD EPYC), summing to 16 s.", "Together these used 20 vCPU-minutes."]}}